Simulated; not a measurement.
{"formula": "PaGe3", "space_group": "Pm-3m", "property": "electric field gradients and quadrupole couplings", "method": {"name": "r²SCAN", "program": "dft", "known_error": "In our tests on 74 crystals, 83 quadrupole couplings of various elements lay typically 10% from the measured ones, and within 25% four times in five, though small ones can be far off."}, "notes": ["The gradients are for atoms at rest. Vzz is the tensor's principal value of largest size. A coupling is the size of eQVzz/h, for the isotope's tabulated quadrupole moment Q (Stone, IAEA, INDC(NDS)-0833, 2021).", "Spin–orbit coupling is left out, which can move the gradients at and beside Pa. In our tests it moved some heavy elements' by next to nothing, and Bi's in Bi₂Se₃ by over half.", "The remaining notes are on the crystal's structure and ground state.", "Few compounds of Pa have been made, so a missing competing phase is likelier than usual.", "DFT can miss strong correlation in the 5f bands of protactinium, so the real states at the Fermi level may be quite different."], "values": {"sites": {"Pa": {"Vzz_1e21_V_per_m2": 0.0}, "Ge": {"Vzz_1e21_V_per_m2": 16.6, "asymmetry": 0.0, "Vzz_axis": "along ⟨100⟩", "isotope": "73Ge", "quadrupole_coupling_size_MHz": 78.7, "highest_NQR_line_MHz": 13.1}}}, "structure": {"cell": {"a": 4.254}, "sites": [["Pa", "1a", 0, 0, 0], ["Ge", "3c", 0, 0.5, 0.5]], "relaxed_in": "r²SCAN", "starting_structure": "a calculated one from the Materials Project"}, "ground_state": {"method": "r²SCAN", "program": "dft", "energy_above_hull_meV_per_atom": 0, "magnetic_order": "none"}, "notes_on_the_results": {"notes": ["Among the atoms of Ge, Vzz lies along 3 different directions.", "By Löwdin's projections, Ge's p orbital along the axis of Vzz holds 0.69 electrons, and the two across it 0.89 each on average. These counts move charge from anions to cations, so they compare only between sites with like neighbours, and to about 0.03 electron. In our tests such counts followed large changes of a gradient, but not always those of about 10%."]}, "run_times": {"this_property": ["r²SCAN single point with electric field gradients, 2 runs (4 atoms): 9 s (5,324 k-points) and 22 s (13,500 k-points) on 4 vCPUs (AMD EPYC).", "r²SCAN single point (4 atoms, 2,916 k-points): 6 s on 4 vCPUs (AMD EPYC).", "Together these used 2.5 vCPU-minutes."]}}